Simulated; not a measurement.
{"formula": "LaSeCl", "space_group": "Pnma", "property": "band gap", "method": {"name": "HSE06, without phonons or spin–orbit coupling, but for the values that name the coupling", "program": "dft", "known_error": "In our tests on 150 semiconductors to which it gave 1 to 4 eV, HSE06 missed the measured gap by 0.3 eV on average, and was up to about 1 eV too narrow in ionic ones."}, "notes": ["In our tests on 16 gaps under 4 eV, HSE06 with the coupling was 0.2 eV narrower than measured on average, and it can be 1 eV narrower in an ionic crystal."], "structure": {"cell": {"a": 7.606, "b": 4.347, "c": 9.101}, "sites": [["La", "4c", 0.2416, 0.25, 0.1312], ["Se", "4c", 0.0411, 0.25, 0.8282], ["Cl", "4c", 0.1345, 0.25, 0.44]], "relaxed_in": "r²SCAN+rVV10", "starting_structure": "a calculated one from the Materials Project"}, "values": {"band_gap_eV": 2.09, "gap_type": "direct", "valence_top_at": "Γ", "conduction_bottom_at": "Γ", "least_direct_gap_eV": 2.09, "band_gap_with_spin_orbit_eV": 2.01}, "ground_state": {"method": "r²SCAN+rVV10", "program": "dft", "energy_above_hull_meV_per_atom": 0, "band_gap_eV": 1.65, "magnetic_order": "none"}, "notes_on_the_results": {"notes": ["The gap with spin–orbit coupling is HSE06's, less the 0.08 eV that the coupling takes from the gap in r²SCAN on this structure."]}, "run_times": {"this_property": ["HSE06 single point (12 atoms, 32 k-points): 17 s on 16 vCPUs (AMD EPYC).", "r²SCAN single point, 2 runs (12 atoms): 9 s (36 k-points) and 17 s (120 k-points) on 4 vCPUs (AMD EPYC).", "r²SCAN single point with band energies (12 atoms, 36 k-points, bands at 67 k-points): 9 s on 16 vCPUs (AMD EPYC).", "r²SCAN single point with band energies (12 atoms, 36 k-points, bands at 4 k-points): 10 s on 4 vCPUs (AMD EPYC).", "r²SCAN+SOC single point with band energies (12 atoms, 36 k-points, with a search for the band edges over many further k-points): 15 s on 16 vCPUs (AMD EPYC).", "Together these used 13 vCPU-minutes.", "Of these, the runs added for a study of the band edges with spin–orbit coupling (methods run: r²SCAN, r²SCAN+SOC) used 8.8 vCPU-minutes.", "A calculation may also rest on runs that weren't added for it."]}}